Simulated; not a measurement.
{"formula": "BaGa4O7", "space_group": "P6_3/m", "property": "vacancy", "of": {"defect": "Ba vacancy", "charge": 0}, "method": {"name": "r²SCAN supercell, relaxed in a fixed cell", "program": "dft", "known_error": "In 25 pure metals the vacancy's energy was 0.3 eV from the measured one on average and up to 1.1 eV off, and five vacancies other than O's in compounds with a gap were 0.2 to 1.1 eV too low; no alloy or metallic compound was checked, and of magnetic compounds only two oxides, whose O vacancies were 0.3 and 0.9 eV too high."}, "notes": ["It is in a supercell of 96 atoms that repeats every 10.2 Å.", "In the compound the chemical potential of Ba is at most its element's, and wherever it is lower, the vacancy costs less by as much.", "Only the neutral defect was calculated, though in a crystal with a gap a charged one may cost less.", "The remaining notes are on the crystal's structure and ground state.", "The gap in r²SCAN is typically 20 to 30% too narrow, by our tests."], "caution": "Some of these results are doubtful; see the notes after them.", "structure": {"cell": {"a": 5.08, "c": 13.707}, "sites": [["Ba", "2c", "1/3", "2/3", 0.25], ["Ga", "4e", 0, 0, 0.115], ["Ga", "4f", "1/3", "2/3", 0.5067], ["O", "2a", 0, 0, 0.25], ["O", "12i", 0.0076, 0.3557, 0.081]], "relaxed_in": "r²SCAN", "starting_structure": "a guess, made by putting other elements into another crystal's structure, and relaxing or resizing it with learned potentials"}, "values": {"formation_energy_with_its_atom_put_in_its_element_eV": 10.42, "the_same_with_no_atom_moved_eV": 11.32, "element_as": "bcc Ba (space group Im-3m)", "change_of_net_moment_muB": 2.0}, "ground_state": {"method": "r²SCAN", "program": "dft", "energy_above_hull_meV_per_atom": 0, "magnetic_order": "none"}, "notes_on_the_results": {"notes": ["Relaxing moves the nearest atoms: 9 O by 0.08 to 0.29 Å outwards.", "The crystal's gap in r²SCAN is 3.82 eV, and the vacancy leaves 2.0 holes in the valence band or near it.", "Many real oxides, nitrides and halides trap a hole on one or two anions beside a cation's vacancy, and a functional without exact exchange tends to spread it. So such a vacancy's empty levels may lie much deeper in the gap, and nothing here shows that it is a shallow acceptor.", "A learned potential (PET-OMat) gave DFT its first guess, and found no other low minimum by pushing the atoms around this vacancy. Two further starting structures for DFT had a new bond between two of the vacancy's anions. Those gave no clearly lower form. Also relaxed: the same site from a starting structure with bonded anions, 0.60 eV higher (its largest move is O's 1.26 Å and its shortest new contact is O–O at 1.51 Å).", "The remaining notes are on the crystal's structure and ground state.", "Learned potentials relaxed some other structures of this formula and put them higher, and DFT didn't calculate them, so one may still be lower."]}, "run_times": {"this_property": ["The learned potential PET-OMat, relaxations of a supercell with a vacancy (95 atoms, 1 defect position): 55 s on 16 vCPUs (AMD EPYC).", "r²SCAN relaxation in a fixed cell, 6 runs (2×2×2 k-mesh): from 21 s (96 atoms, 6 steps) to 1.8 min (95 atoms, 10 steps) on 16 vCPUs (AMD EPYC), summing to 6.2 min.", "r²SCAN single point, 12 runs (95 atoms, spin-polarised): from 32 s to 85 s (both of those: 2×2×2 k-mesh) on 16 vCPUs, summing to 11 min.", "r²SCAN single point, 2 runs (24 atoms): 10 s (32 k-points) and 16 s (72 k-points) on 4 vCPUs (AMD EPYC).", "Together these used 5.0 vCPU-hours.", "Its runs, timed or not, include those on the perfect crystal, but not any shared ones behind its element's energy."]}}